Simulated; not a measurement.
{"formula": "Ba2Bi2O5", "space_group": "P2_1/c", "property": "surface energy and band edges", "of": {"face": "(1 0 0)", "termination": "half a plane of O, with Bi at 0.94 Å beneath it as cut"}, "method": {"name": "r²SCAN on a slab, with HSE06 for the band edges that are marked so", "program": "dft", "known_error": "In our tests on ten faces, ionisation energies were on average 0.4 eV off in HSE06 and 0.8 in r²SCAN, and up to 1.1 and 1.7 too low (MgO), and seven faces' affinities 0.3 and 0.4 eV off on average, and up to 0.9 and 1.2; the surface energy is untested."}, "notes": ["The cut leaves half of one plane on each side, and a face that ends in a whole plane can have very different values.", "The cut breaks 4.3 Ba–O (2.87 Å) and 4.3 Bi–O (2.26 Å) bonds per nm², for the two new faces together.", "The slab is bare and stoichiometric. A learned potential (PET-OMat) chose its cut and starting positions, from which r²SCAN relaxed it, with its middle held. A reconstruction may have been missed.", "The remaining notes are on the crystal's structure and ground state.", "With spin–orbit coupling a gap in r²SCAN is usually too narrow, so it needn't be nearer the real one than the gap without."], "structure": {"cell": {"a": 7.415, "b": 7.545, "c": 6.166, "beta": 100.36}, "sites": [["Ba", "4e", 0.3662, 0.0758, 0.2245], ["Bi", "4e", 0.1295, 0.6199, 0.2298], ["O", "2a", 0, 0, 0], ["O", "4e", 0.3091, 0.7316, 0.961], ["O", "4e", 0.3139, 0.0875, 0.7569]], "relaxed_in": "r²SCAN", "starting_structure": "a calculated one from the Materials Project", "slab": {"atoms": 54, "thickness_A": 21.9, "surface_cell": {"a": 6.17, "b": 7.54, "gamma": 90.0}}}, "values": {"surface_energy_J_per_m2": 0.31, "ionisation_energy_eV": 4.9, "electron_affinity_eV": 2.57, "ionisation_energy_hse06_eV": 5.3, "electron_affinity_hse06_eV": 2.36, "gap_at_face_eV": 2.33, "tensile_surface_stress_averaged_over_directions_N_per_m": -0.2, "outer_atoms_move_out_from_slab_middle_A": {"O": -0.43}}, "ground_state": {"method": "r²SCAN", "program": "dft", "energy_above_hull_meV_per_atom": 0, "magnetic_order": "none"}, "notes_on_the_results": {"notes": ["The values leave out spin–orbit coupling, which takes the crystal's gap from 2.33 to 2.21 eV, and can move both band edges.", "The remaining notes are on the crystal's structure and ground state.", "Without spin–orbit coupling, a wide gap in r²SCAN of an oxide of Bi is typically within about 10% of the measured edge of absorption."]}, "run_times": {"this_property": ["The learned potential PET-OMat, screening and relaxations of candidate slabs, 3 runs (at most 128 atoms): from 67 s (1 face) to 6.5 min (14 faces) on 16 vCPUs, summing to 8.9 min.", "r²SCAN relaxation in a fixed cell, 6 runs (cell with vacuum): from 2.1 min (54 atoms, 9 k-points, 6 steps) to 10 min (90 atoms, 6 k-points, 8 steps) on 16 vCPUs, summing to 25 min.", "r²SCAN single point, 7 runs (cell with vacuum): from 19 s (36 atoms, 12 k-points) to 63 s (90 atoms, 9 k-points) on 16 vCPUs, summing to 4.3 min.", "r²SCAN single point, 5 runs: from 7 s (18 atoms, 45 k-points) to 25 s (36 atoms, 4 k-points, cell with vacuum) on 4 vCPUs (AMD EPYC), summing to 70 s.", "r²SCAN single point with band energies, 3 runs (cell with vacuum): from 1.7 min (54 atoms, 9 k-points, bands at 16 k-points) to 3.1 min (90 atoms, 9 k-points, bands at 17 k-points) on 16 vCPUs, summing to 7.8 min.", "r²SCAN single point with band energies, 2 runs (18 atoms, bands at 1 k-point): 7 s (24 k-points) and 8 s (36 k-points) on 4 vCPUs (AMD EPYC).", "HSE06 single point with band energies (18 atoms, 36 k-points, bands at 2 k-points): 1.9 min on 16 vCPUs (Intel Xeon).", "HSE06 single point, 3 runs (4 k-points, cell with vacuum): from 5.9 min (36 atoms) to 47 min (54 atoms) on 16 vCPUs (AMD EPYC), summing to 68 min.", "Together these used 31 vCPU-hours.", "These runs were for 3 cuts of its faces together."]}}